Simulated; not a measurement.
{"formula": "CdSiAs2", "space_group": "I-42d", "property": "point defect", "of": {"defect": "Co on Cd's site"}, "method": {"name": "HSE06 supercell at one k-point, with the atoms held where r²SCAN left them after a search in PBEsol, and corrected for its size", "program": "VASP 6.6.1, with our DFT code for the band gap and the permittivities, our DFT code for the step to the valence-band top, and pydefect 0.10.1 for the correction", "known_error": "Twelve levels of V to Ni in five semiconductors, none an oxide or halide, lay 0.2 eV too near the valence band on average and up to 0.75. Any check of this hybrid's levels against measurement, here or in the notes, used r²SCAN's step from the supercell's highest filled level to the valence-band top. None was repeated with the hybrid's own step, which is used here. That step is calculated in our DFT code, and is taken to be the same in VASP."}, "notes": ["Charges from +3 to −3 were calculated, in a supercell of 48 atoms whose images lie 10.8 Å apart. There, at one mean-value k-point, away from Γ, VASP relaxed 33 defect structures with PBEsol, and then, with r²SCAN, the best at each charge that the defect held. A relaxation stops, often at its first step in the second functional, once it is predicted to gain under 4 meV more in the first or 8 meV in the second, and that gain is counted. One that runs out of steps may have up to 50 meV left. The size correction (after Kumagai and Oba) uses a static permittivity of 13.5 to 14.1 by axis.", "Where Co has a partly filled d or f shell, its levels are less sure, since its structures and spins are r²SCAN's, and a hybrid too can misplace such a shell."], "caution": "Some of these results are doubtful; see the notes after them.", "structure": {"cell": {"a": 5.918, "c": 10.937}, "sites": [["Cd", "4a", 0, 0, 0], ["Si", "4b", 0, 0, 0.5], ["As", "8d", 0.2905, 0.25, 0.125]], "relaxed_in": "r²SCAN", "starting_structure": "a calculated one from the Materials Project"}, "values": {"host_band_gap_eV": 1.43, "stable_charges": [0, -1], "transition_levels": [{"charges": "0/-1", "above_valence_band_eV": 1.15, "below_conduction_band_eV": 0.27}]}, "ground_state": {"method": "r²SCAN", "program": "our DFT code", "energy_above_hull_meV_per_atom": 0, "magnetic_order": "none"}, "notes_on_the_results": {"notes": ["VASP then ran HSE06 on three of the defect's structures and on the perfect cell, with the atoms held. Those are the states that were stable in r²SCAN or might become so, and the hybrid hasn't tested any other charge. The valence-band top is the perfect cell's highest level, moved by HSE06's own step from its k-point to the true top, and the gap of 1.4 eV is HSE06's by our DFT code. The step from the perfect cell's highest filled level to the valence-band top is 0.41 eV, by two HSE06 runs in our DFT code on r²SCAN's structures: the perfect supercell at its one k-point, and the crystal's own cell on a k-mesh. Having only one k-point shifts that level, usually downwards through the exact exchange, and counting the step from it cancels that error.", "As the Fermi level rises through the gap, the defect's charge goes from 0 to −1. (0/−1) lies 1.15 eV above the valence-band top and 0.27 eV below the conduction-band bottom. No positive state was found to be stable in the gap (though the crossing (+1/0) lies only 0.41 eV inside the valence band).", "Counting from the valence-band top, the study from r²SCAN's energies, in the same gap, has (0/−1) at 0.98 eV.", "At a charge of 0, with three unpaired electrons and 93% of the atoms' spin on one Co, it has 4 As at 2.44 Å, where Cd had 4 As at 2.65 Å. At a charge of −1, with two unpaired electrons and 96% of the atoms' spin on one Co, it has 4 As at 2.38 to 2.44 Å, where Cd had 4 As at 2.65 Å.", "Places off the site weren't searched at a charge of +1, and so small an ion may lie lower at one. Only the nearest neighbours are listed, so longer bonds may be left out.", "The remaining notes are on the crystal's structure and ground state.", "At its size, the gap in r²SCAN is typically 20 to 40% too narrow, by our tests, and can be under half the real one."]}, "run_times": {"this_property": ["Our DFT code, r²SCAN single point (8 atoms, 75 k-points): 4 s on 4 vCPUs (AMD EPYC).", "Our DFT code, HSE06 single point with band energies (8 atoms, 75 k-points, bands at 4 k-points): 55 s on 16 vCPUs (Intel Xeon).", "Our DFT code, r²SCAN single point with band energies (8 atoms, 5×5×5 k-mesh, bands at 4 k-points): 9 s on 4 vCPUs (AMD EPYC).", "Our DFT code, r²SCAN DFPT Γ-point phonons, permittivity and Born charges with their ground state (8 atoms, 147 k-points, 147-point k-mesh for the density and further k-points of its own for the field's response): 3.1 min on 4 vCPUs (Intel Xeon 6975P-C).", "pydefect, finite-size charge corrections, 38 runs: 2 to 3 s each on 4 vCPUs, summing to 77 s.", "Our DFT code, HSE06 single point of the perfect supercell for the step to the valence-band top (48 atoms, 1 k-point): 28 s on 16 vCPUs (Intel Xeon).", "Our DFT code, HSE06 single point with band edges for the step to the valence-band top (8 atoms, 125 k-points): 12 s on 16 vCPUs (Intel Xeon).", "Its runs, timed or not, include those on the perfect crystal, and the semilocal search for the defect's structures."]}}